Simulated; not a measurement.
{"series": "Ions by the loss of CO from RuH(CO)2X, in the gas", "what_changes": "the ligand X", "about": "These values are gathered from the members' own records, and the series may have further members that aren't given here. A pair of members is compared in the methods that have both. The methods disagree on it if two put it in opposite orders, each by more than any stated margin, and it's otherwise too close to tell if one is within that margin. Signs are counted likewise. A percentage is null where the mean size is within the margin. Agreement between methods doesn't show that they're right.", "quantities": [{"quantity": "the threshold at 0 K of dissociative ionisation, in eV", "methods_and_checks": ["A threshold is the least energy that an electron has to bring for the parts at rest, with no barrier or resonance calculated, and a negative one means that the step gives out energy. Single points in PySCF, in a triple-zeta basis with diffuse functions (quadruple zeta for CCSD(T)), on ωB97X-D3(BJ) structures, with a shared spin–orbit shift and, unless the value is vertical, zero-point energy. A member may never have been made. Each ion has the lowest form that any start reached. Other isomers weren't searched for, and may lie lower. The check that follows covers only the members that are marked as within it. On 16 measured thresholds of dissociative ionisation (of halomethanes, three hydrides and three carbonyls), ωB97M-V is off by a mean of 0.25 eV (2.1%), which passes the limit of 3% that was set beforehand, as do its trends."], "members": [{"member": "e⁻ + RuCpH(CO)2 → RuCpH(CO)⁺ + CO + 2 e⁻ (X = Cp)", "note": "ωB97M-V lies 0.30 eV outside the other functionals' range for this value, so the main value is unsure. In smaller compounds of transition metals where it did so, CCSD(T) usually lay towards the others.", "ωB97M-V": 9.55, "PBE0-D3(BJ)": 9.85, "r²SCAN-D4": 10.0, "B2GP-PLYP-D3(BJ)": 10.03}, {"member": "e⁻ + RuH(hfac)(CO)2 → RuH(hfac)(CO)⁺ + CO + 2 e⁻ (X = hfac, hexafluoroacetylacetonato)", "note": "ωB97M-V lies 0.31 eV outside the other functionals' range for this value, so the main value is unsure. In smaller compounds of transition metals where it did so, CCSD(T) usually lay towards the others.", "ωB97M-V": 10.65, "PBE0-D3(BJ)": 10.96, "r²SCAN-D4": 11.11, "B2GP-PLYP-D3(BJ)": 11.26}, {"member": "e⁻ + RuH(iPr-amd)(CO)2 → RuH(iPr-amd)(CO)⁺ + CO + 2 e⁻ (X = iPr-amd, N,N'-diisopropylacetamidinato)", "ωB97M-V": 8.7, "PBE0-D3(BJ)": 8.91, "r²SCAN-D4": 9.01, "B2GP-PLYP-D3(BJ)": 9.02}], "agreement": {"margin": 0.05, "all methods": {"on_each_member's_sign": {"agree": 3, "disagree": 0}, "on_each_pair's_order": {"agree": 3, "disagree": 0}}, "PBE0-D3(BJ) against ωB97M-V": {"on_each_member's_sign": {"agree": 3, "disagree": 0}, "on_each_pair's_order": {"agree": 3, "disagree": 0}, "mean_difference": 0.273, "mean_absolute_difference_as_percent_of_the_mean_size": 2.8, "mean_absolute_difference_in_changes_between_members_as_percent_of_their_mean_size": 5.1}, "r²SCAN-D4 against ωB97M-V": {"on_each_member's_sign": {"agree": 3, "disagree": 0}, "on_each_pair's_order": {"agree": 3, "disagree": 0}, "mean_difference": 0.407, "mean_absolute_difference_as_percent_of_the_mean_size": 4.2, "mean_absolute_difference_in_changes_between_members_as_percent_of_their_mean_size": 7.7}, "B2GP-PLYP-D3(BJ) against ωB97M-V": {"on_each_member's_sign": {"agree": 3, "disagree": 0}, "on_each_pair's_order": {"agree": 3, "disagree": 0}, "mean_difference": 0.47, "mean_absolute_difference_as_percent_of_the_mean_size": 4.9, "mean_absolute_difference_in_changes_between_members_as_percent_of_their_mean_size": 14.9}}}, {"quantity": "the threshold at 0 K of dissociative attachment, with the electron on what remains, in eV", "methods_and_checks": ["A threshold is the least energy that an electron has to bring for the parts at rest, with no barrier or resonance calculated, and a negative one means that the step gives out energy. Single points in PySCF, in a triple-zeta basis with diffuse functions (quadruple zeta for CCSD(T)), on ωB97X-D3(BJ) structures, with a shared spin–orbit shift and, unless the value is vertical, zero-point energy. A member may never have been made. Each ion has the lowest form that any start reached. Other isomers weren't searched for, and may lie lower. Thresholds of attachment aren't checked against measurements."], "members": [{"member": "e⁻ + RuCpH(CO)2 → RuCpH(CO)⁻ + CO (X = Cp)", "ωB97M-V": 0.9, "PBE0-D3(BJ)": 1.16, "r²SCAN-D4": 1.17, "B2GP-PLYP-D3(BJ)": 1.13}, {"member": "e⁻ + RuH(hfac)(CO)2 → RuH(hfac)(CO)⁻ + CO (X = hfac, hexafluoroacetylacetonato)", "ωB97M-V": -0.2, "PBE0-D3(BJ)": 0.0, "r²SCAN-D4": 0.03, "B2GP-PLYP-D3(BJ)": -0.02}, {"member": "e⁻ + RuH(iPr-amd)(CO)2 → RuH(iPr-amd)(CO)⁻ + CO (X = iPr-amd, N,N'-diisopropylacetamidinato)", "ωB97M-V": 0.63, "PBE0-D3(BJ)": 0.98, "r²SCAN-D4": 1.05, "B2GP-PLYP-D3(BJ)": 0.91}], "agreement": {"margin": 0.05, "all methods": {"on_each_member's_sign": {"agree": 2, "disagree": 0, "too_close_to_tell": 1}, "on_each_pair's_order": {"agree": 3, "disagree": 0}}, "PBE0-D3(BJ) against ωB97M-V": {"on_each_member's_sign": {"agree": 2, "disagree": 0, "too_close_to_tell": 1}, "on_each_pair's_order": {"agree": 3, "disagree": 0}, "mean_difference": 0.27, "mean_absolute_difference_as_percent_of_the_mean_size": 46.8, "mean_absolute_difference_in_changes_between_members_as_percent_of_their_mean_size": 13.6}, "r²SCAN-D4 against ωB97M-V": {"on_each_member's_sign": {"agree": 2, "disagree": 0, "too_close_to_tell": 1}, "on_each_pair's_order": {"agree": 3, "disagree": 0}, "mean_difference": 0.307, "mean_absolute_difference_as_percent_of_the_mean_size": 53.2, "mean_absolute_difference_in_changes_between_members_as_percent_of_their_mean_size": 17.3}, "B2GP-PLYP-D3(BJ) against ωB97M-V": {"on_each_member's_sign": {"agree": 2, "disagree": 0, "too_close_to_tell": 1}, "on_each_pair's_order": {"agree": 3, "disagree": 0}, "mean_difference": 0.23, "mean_absolute_difference_as_percent_of_the_mean_size": 39.9, "mean_absolute_difference_in_changes_between_members_as_percent_of_their_mean_size": 9.1}}}]}